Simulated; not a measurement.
{"formula": "K2AuSb", "space_group": "Cmcm", "property": "barrier to an ion's migration", "of": {"ion": "K", "charge": 1, "mechanism": "vacancy", "path": "the easiest"}, "method": {"name": "HSE06 in a supercell, on paths from nudged elastic bands in the learned potential PET-MAD", "program": "The DFT code, with UPET 0.3.1 and ASE 3.30 for the paths", "known_error": "In our tests on 21 barriers of charged defects in insulators, nearly all of them vacancies, HSE06 missed the measured one by 0.16 eV on average and was too low in 17, where r²SCAN missed by 0.13 eV."}, "notes": ["The barrier is the least energy, above the lowest form of one isolated vacancy, at which the hops that were found join into an endless path. The energy to make the vacancy, its binding to other defects, and zero-point motion are left out.", "The supercell has 64 atoms and repeats every 13.0 Å, with the crystal's lattice held. The vacancy is made by removing K⁺, against a uniform background charge, so no polaron goes with it. The lattice is r²SCAN+rVV10's, and HSE06's own could give another barrier. Nothing is added to HSE06 for the dispersion forces that the ground state's method has. The potential has no notion of charge, so its own energies may be those of another charge.", "The potential's own figures and the size corrections come from structures that the learned potential PET-MAD relaxed and DFT didn't. The potential was trained on r²SCAN, and has no notion of charge.", "Each energy has its own size correction, for the strain between the defect and its periodic copies, which the potential finds in a cell of 320 atoms.", "HSE06 samples the supercell's whole zone with one special k-point.", "The search follows a limited number of forms and hops, and can miss a lower path.", "Fixed settings of the search for hops, unless a run says otherwise: BFGS relaxes the defect's forms to 0.015 eV/Å or for 150 steps, whichever comes first. Each hop is first relaxed halfway along, in up to 5 of the roomiest ways past the atoms in between. Only hops that may bear on a barrier, and a few more, get a band, by one of those ways. Another way gets one only if its middle lies below that band's top, so a lower way can be missed. A band starts with 5 to 9 images between its ends, and has springs of 1 eV/Å² and the improved tangent. FIRE moves it to 0.3 eV/Å or for 25 steps, and then, with its top image climbing and looser limits for the others, to 0.04 eV/Å or for 80 steps. A band that passes a resting place is split there. A top image that hasn't settled is then moved on its own, by BFGS. A hop is given up if its ends relax to other places, if over 0.12 eV/Å is left on its top image, or if an atom jumps over 2.2 Å between images. In a larger cell BFGS relaxes each form and saddle to 0.01 eV/Å or for 110 steps, with a saddle kept from moving along its unstable mode, or along its band if none is found. It counts as lost there if its fastest atom's distance to one of its 4 nearest neighbours changes by over 0.3 Å. Any band still running 120 minutes into the search is stopped, and so is any relaxation at 180 minutes.", "Fixed settings of the denser bands in PET-MAD: up to 12 hops that still have no saddle, and may decide the easiest path or the barrier that was asked for, get such bands from two starts, and keep the lower. Those have 7 to 35 images between their ends, whatever number the run has set, and springs of 5 eV/Å². FIRE moves them whole for up to 250 steps, and only then do their top images climb, by BFGS. They are given up 220 minutes into the search, and in this potential the search's other two limits on time are 180 minutes longer than usual.", "Fixed settings of DFT's correction of a hop: it takes up to 10 quasi-Newton steps, which start from the potential's force constants and move no atom over 0.2 Å. They end once the next is predicted to change the energy by under 0.02 eV, or 0.06 after the last that is allowed, and that change is added. A saddle whose first forces reach 0.15 eV/Å (rms) is also tested by a step off it, if any step is left. HSE06 takes its own such steps after the semilocal functional's, from that one's geometry and force constants wherever it has settled the cell.", "The values leave out spin–orbit coupling.", "The remaining notes are on the crystal's structure and ground state.", "Without spin–orbit coupling, a narrow gap in r²SCAN+rVV10 of a compound of Sb, Te, Hg or Tl can be too wide as well as too narrow."], "caution": "Some of these results are doubtful; see the notes after them.", "structure": {"cell": {"a": 10.383, "b": 7.841, "c": 6.458}, "sites": [["K", "8g", 0.1701, 0.3329, 0.25], ["Au", "4a", 0, 0, 0], ["Sb", "4c", 0, 0.7308, 0.25]], "relaxed_in": "r²SCAN+rVV10", "starting_structure": "a calculated one from the Materials Project"}, "values": {"barrier_eV": 0.21, "path_crosses_the_crystal": "along c", "hops_calculated_in_DFT": [{"between": "two K sites", "length_Å": 4.16, "direction": "in the bc plane", "saddle_above_the_lowest_form_eV": 0.21}, {"between": "two K sites", "length_Å": 4.26, "direction": "in the ab plane", "saddle_above_the_lowest_form_eV": 0.3}], "neighbours_of_the_moving_ion": {"at_the_limiting_saddle": "1 Au at 3.25 Å, 4 Sb at 3.43 to 3.98 Å and 2 K at 3.46 Å", "nearest_other_atom_there": "K at 4.23 Å", "nearest_Au_there_had_they_not_moved": "2.94 Å", "nearest_Au_when_it_is_on_its_lattice_site": "4 at 3.54 to 4.01 Å"}, "size_correction_in_the_barrier_eV": -0.02, "by_the_learned_potential_alone": {"barrier_eV": 0.24, "energies_along_the_limiting_hop_without_size_correction_eV": [0.0, 0.07, 0.17, 0.24, 0.26, 0.23, 0.16, 0.06, 0.0], "limiting_hop_bows_by_Å": 0.5}}, "ground_state": {"method": "r²SCAN+rVV10", "program": "dft", "energy_above_hull_meV_per_atom": 0, "magnetic_order": "none"}, "notes_on_the_results": {"notes": ["For comparison, r²SCAN+rVV10 by the DFT code puts the limiting saddle 0.23 eV above the same form of the vacancy, with the same correction for the cell's size, where HSE06 has 0.21. r²SCAN+rVV10's forces were already small for the vacancy and the saddle, which it left as the potential had relaxed them.", "On the vacancy as the potential had relaxed it, HSE06 found forces of 0.04 eV/Å (rms), and took 1 step, which moved atoms by up to 0.09 Å. On the saddle as the potential had relaxed it, HSE06 found forces of 0.04 eV/Å (rms), and took 1 step, which moved atoms by up to 0.08 Å.", "Of 5 candidate hops, the potential has a finished band for 4. With no correction for the cell's size, it has the limiting hop's top at 0.26 eV. The lowest hops that this calculation left to the potential are one of 3.86 Å, with its top at 0.28 eV; one of 5.46 Å, at 1.80 eV. Those with no finished band include one of 3.53 Å along a, whose roughly relaxed middle lies at 0.10 eV.", "HSE06's barrier was sought only for the easiest path. In the semilocal functional, the easiest path takes 0.23 eV, and joining hops into one network in all three directions takes 0.24 eV, by a calculation that rests partly on structures which only the potential PET-OMat relaxed.", "To the potential this lattice is squeezed, with a mean pressure of 0.5 GPa, which can shift its own values.", "In the supercell the potential has 0.26 eV for the saddle that limits its own easiest path, and on the same structures, with no atom moved, a second potential, PET-OMat, has 0.25 eV."]}, "run_times": {"this_property": ["HSE06 single point, 7 runs: from 10 s (8 atoms, 3×3×3 k-mesh) to 2.2 min (63 atoms, 1 k-point, charged cell) on 16 vCPUs (AMD EPYC), summing to 12 min.", "The learned potential PET-MAD, relaxations and nudged elastic bands for a vacancy's hops, then single points of the smaller cell in PET-OMat (63 atoms, at least 4 paths, minima and saddles relaxed again with 319 atoms): 3.5 min on 16 vCPUs (AMD EPYC).", "The learned potential PET-MAD, finite-difference Hessian to precondition DFT's steps, 3 runs (63 atoms): 41 to 49 s each on 4 vCPUs (AMD EPYC), summing to 2.2 min.", "r²SCAN+rVV10 single point, 3 runs (63 atoms, 1 k-point, charged cell): 14 to 17 s each on 16 vCPUs (AMD EPYC), summing to 48 s.", "Together these used 4.6 vCPU-hours."]}}